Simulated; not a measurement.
{"formula": "K2ReH9", "space_group": "P-62m", "property": "the gap, split-off energies, and Rashba and valley splittings of an insulator", "method": {"name": "a study of the band edges with spin–orbit coupling, starting from the crystal as relaxed in r²SCAN", "program": "dft", "settings": {"functional": "r2SCAN"}, "run_in": "r²SCAN with spin–orbit coupling", "as_run": ["The DFT code calculated the crystal again in r²SCAN with spin–orbit coupling, self-consistently and with no atom moved."], "in_general": "The DFT code finds the band edges self-consistently with spin–orbit coupling, on the ground state's structure. A Rashba or other linear coefficient is half the slope at which the spins' branches part, from where time reversal joins them. In r²SCAN, split-off energies lie typically 5% under the measurements in Carrier and Wei (arXiv:cond-mat/0403409). One giant Rashba splitting matches Sakano's photoemission (arXiv:1205.3005). The gaps are too narrow. The DFT code gives the levels and spins. Our own scripts take their differences and slopes, and take the crystal field out of a split-off energy by Hopfield's model."}, "notes": ["The DFT code calculated the crystal again in r²SCAN with spin–orbit coupling, self-consistently and with no atom moved."], "values": {"band_gap_with_spin–orbit_coupling_in_r²SCAN_in_eV": 5.55, "split-off_energy_of_the_valence_edge_in_r²SCAN_in_eV": null, "spin_splitting_at_the_valence_edge_in_r²SCAN_in_meV": 0, "linear_coefficient_of_the_valence_edge's_spin_splitting_in_r²SCAN_in_eV_Å": 0.03, "share_of_Rashba's_pattern_in_the_valence_edge's_spins_in_r²SCAN_in_%": 0, "share_of_the_valence_edge's_spins_on_one_axis_in_r²SCAN_in_%": null, "overall_share_of_the_valence_edge's_spins_on_one_axis_in_r²SCAN_in_%": null, "split-off_energy_of_the_conduction_edge_in_r²SCAN_in_eV": null, "spin_splitting_at_the_conduction_edge_in_r²SCAN_in_meV": 3, "linear_coefficient_of_the_conduction_edge's_spin_splitting_in_r²SCAN_in_eV_Å": null, "share_of_Rashba's_pattern_in_the_conduction_edge's_spins_in_r²SCAN_in_%": null, "share_of_the_conduction_edge's_spins_on_one_axis_in_r²SCAN_in_%": null, "overall_share_of_the_conduction_edge's_spins_on_one_axis_in_r²SCAN_in_%": null, "valley_splitting_of_the_valence_edge_in_r²SCAN_in_meV": 0}, "structure": {"cell": {"a": 9.508, "c": 5.516}, "sites": [["K", "3f", 0.408, 0, 0], ["K", "3g", 0.7372, 0, 0.5], ["Re", "1a", 0, 0, 0], ["Re", "2d", "1/3", "2/3", 0.5], ["H", "3f", 0.8241, 0, 0], ["H", "6i", 0.1271, 0, 0.2155], ["H", "6k", 0.1435, 0.51, 0.5], ["H", "12l", 0.2228, 0.6909, 0.2786]], "relaxed_in": "r²SCAN", "starting_structure": "a measured one from the Crystallography Open Database"}, "notes_on_the_results": {"notes": ["Band gap with the coupling: 5.55 eV, indirect, from a point near k = (0.17, 0, 0.5) to a point near k = (0.33, 0.25, 0), against 5.66 eV without it. Here k is in the reciprocal axes of the conventional cell.", "Without the coupling, the conduction edge at K has three levels within 26 meV. With it, the second pair of levels there lies 7.7 meV higher than the first, and the third 45 meV higher. The closest fit to one threefold level has a split-off energy of 38 meV, with the reverse of the coupling's sign in p orbitals. That doesn't count as a value, since the fit misses one of the levels by 6.7 meV.", "Without the coupling, the valence edge isn't a threefold level that lies clear of the other bands, so it gets no split-off energy.", "Spins at the valence edge: the band's two branches lie within 1 meV of each other. Near A they have no splitting that is linear in k, or one with a coefficient under 0.05 eV Å. The fit gives about 0.029, which is too small for this tool to resolve.", "Spins at the conduction edge: the band's two branches lie 2.5 meV apart. The edge lies 0.168 Å⁻¹ from M, where time reversal makes them meet, and 12 meV lower than the band there. That is more than the splitting, so the edge has been moved by something else, and no linear coefficient describes it. Close to M the band's branches part by 2αk, with α of 0.11 eV Å along [2 1 0], 0.06 along [0 0 1], and next to nothing at right angles to both, which doesn't count as the edge's."]}, "run_times": {"this_calculation": ["r²SCAN+SOC single point with band energies (36 atoms, 36 k-points, with a search for the band edges over many further k-points): 61 s on 16 vCPUs (AMD EPYC)."]}}